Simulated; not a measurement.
{"formula": "MgGeAs2", "space_group": "I-42d", "property": "point defect", "of": {"defect": "Al on Mg's site"}, "method": {"name": "r²SCAN supercell at one k-point, searched from several starting structures in PBEsol, corrected for its size, and set against HSE06's band edges", "program": "VASP 6.6.1, with our DFT code for the band edges and the permittivity, and pydefect 0.10.1 for the correction", "known_error": "Twenty donors' levels were 0.15 eV from measured ones on average, but the seven deeper than 0.1 eV were 0.4 off and the worst 1.4; formation energies were 0.5 eV off for Schottky and Frenkel pairs, nearly all in halides, and a like calculation of neutral oxygen vacancies was 0.8 eV off."}, "notes": ["Charges from +1 to −1 were calculated, in a supercell of 48 atoms whose images lie 10.9 Å apart. There, at one mean-value k-point, away from Γ, VASP relaxed eight defect structures with PBEsol, and then, with r²SCAN, the best at each charge that the defect held. A relaxation stops, often at its first step in the second functional, once it is predicted to gain under 4 meV more in the first or 8 meV in the second, and that gain is counted. One that runs out of steps may have up to 50 meV left. The size correction (after Kumagai and Oba) uses a static permittivity of 11.9 to 12.5 by axis.", "The remaining notes are on the crystal's structure and ground state.", "The gap in r²SCAN is typically 20 to 30% too narrow, by our tests."], "caution": "Some of these results are doubtful; see the notes after them.", "structure": {"cell": {"a": 5.962, "c": 11.097}, "sites": [["Mg", "4a", 0, 0, 0], ["Ge", "4b", 0, 0, 0.5], ["As", "8d", 0.2752, 0.25, 0.125]], "relaxed_in": "r²SCAN", "starting_structure": "a calculated one from the Materials Project"}, "values": {"host_band_gap_eV": 1.51, "stable_charges": [1, 0], "further_charges_may_be_stable": true, "transition_levels": [{"charges": "+1/0", "above_valence_band_eV": null, "below_conduction_band_eV": null}], "formation_energy_with_fermi_level_at_valence_band_top_eV": {"+1": -0.3, "0": null, "-1": 3.16}, "formation_energy_with_fermi_level_in_mid_gap_eV": 0.46, "growth_for_these_energies": {"favours_the_defect": "most", "chemical_potentials_from_elements_at_0_K_eV": {"Al": -1.18, "Mg": -1.27}, "in_equilibrium_with": ["the phases into which the crystal would decompose, in its place", "solid GeAs from the Materials Project", "solid AlAs from the Materials Project"]}, "unpaired_electrons": {"+1": 0, "0": 1}}, "ground_state": {"method": "r²SCAN", "program": "our DFT code", "energy_above_hull_meV_per_atom": 8, "magnetic_order": "none"}, "notes_on_the_results": {"notes": ["Aligned by the mean electrostatic potential, HSE06's valence-band top lies 0.18 eV below r²SCAN's, and its conduction-band bottom 0.11 eV above r²SCAN's, whose gap is 1.21 eV with the supercell's settings. Unless it is said below, a deep level stays put while those edges move, so its depth changes by that edge's shift.", "With r²SCAN, VASP also ran the states that are stable or nearly so in a larger supercell, of 96 atoms whose images lie 13.8 Å apart, but at a charge of 0, a carrier that was held in the first cell didn't stay localised there. So they all keep the first cell's energies, of which that state's is less sure than usual.", "It isn't known whether the defect can turn negative.", "At a charge of +1, it has 4 As at 2.52 Å, where Mg had 4 As at 2.62 Å. At a charge of 0 the defect has the localised electron. 21% of its orbital is on one Ge, with 39% in all on four As and 6% on another Ge, up to 6.4 Å away. The first Ge's 4 bonds to As, of 2.43 to 2.49 Å, lengthen by between 0.02 and 0.13 Å.", "These energies put the crystal 8 meV per atom above its competing phases of other formulas, which is within the functional's error, so it is taken as level with them, which narrows the chemical potentials' range or fixes them.", "At a charge of −1 the extra electrons spread widely from each of the search's usual starting structures that settled in PBEsol, whose conduction band lies too low. So three distorted starting structures were relaxed again at a k-point where that band lies 0.07 eV higher. The lowest structure that kept those electrons localised gave no such state back at the usual k-point, with its atoms held. A DX centre isn't ruled out.", "These further numbers aren't settled. The distortion that traps the electron costs 0.43 eV, so that its light would peak at 1.06 eV.", "At a charge of 0 the electron is loosely trapped. In our tests such ones came out up to 1.1 eV deeper than in HSE06, so that charge's energy and levels aren't settled.", "These numbers aren't settled, and are only for information. With the Fermi level at the valence-band top, the formation energy came out at 1.20 eV at a charge of 0. A localised carrier's energy is from an orbital of the distorted cell without it, and moves with its band edge from r²SCAN to HSE06. Counted from the valence-band top, the runs put the level (+1/0) at 1.49 eV.", "With the Fermi level less than 0.30 eV above the valence-band top its energy is below zero, so it would form until it had pushed the Fermi level back.", "At a charge of −1, where it isn't stable, the last carriers may be the band's own, which only so small a cell holds near the defect. Only the nearest neighbours are listed, so longer bonds may be left out."]}, "run_times": {"this_property": ["Our DFT code, r²SCAN single point (8 atoms, 75 k-points): 8 s on 4 vCPUs (AMD EPYC).", "Our DFT code, HSE06 single point with band energies (8 atoms, 75 k-points, bands at 5 k-points): 66 s on 16 vCPUs (AMD EPYC).", "Our DFT code, r²SCAN single point with band energies (8 atoms, 5×5×5 k-mesh, bands at 4 k-points): 11 s on 4 vCPUs (AMD EPYC).", "Our DFT code, r²SCAN DFPT Γ-point phonons, permittivity and Born charges with their ground state (8 atoms, 147 k-points, 8×8×8 k-mesh for the density and further k-points of its own for the field's response): 7.6 min on 4 vCPUs (Intel Xeon Platinum 8259CL).", "pydefect, finite-size charge corrections, 12 runs: 2 to 4 s each on 4 vCPUs, summing to 31 s.", "Its runs, timed or not, include those on the perfect crystal, and any on an element, but not those behind its hull of competing phases."]}}